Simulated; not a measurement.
{"formula": "Hf2ZrPt", "space_group": "P4/mmm", "property": "electric field gradients and quadrupole couplings", "method": {"name": "r²SCAN", "program": "dft", "known_error": "These runs use's own PAW data, which differ from the ground state's."}, "notes": ["The gradients are for atoms at rest. Vzz is the tensor's principal value of largest size. A coupling is the size of eQVzz/h, for the isotope's tabulated quadrupole moment Q (Stone, IAEA, INDC(NDS)-0833, 2021).", "Spin–orbit coupling is left out, which can move the gradients at and beside Hf and Pt. In our tests it moved some heavy elements' by next to nothing, and Bi's in Bi₂Se₃ by over half.", "We haven't compared a gradient at Pt with measurement, so the known error doesn't cover it."], "caution": "Some of these results are doubtful; see the notes after them.", "values": {"sites": {"Hf": {"Vzz_1e21_V_per_m2": 7.16, "asymmetry": 0.0, "isotope": "177Hf", "quadrupole_coupling_size_MHz": 584, "highest_NQR_line_MHz": 125}, "Zr": {"Vzz_1e21_V_per_m2": 5.45, "asymmetry": 0.0, "isotope": "91Zr", "quadrupole_coupling_size_MHz": 23.2, "highest_NQR_line_MHz": 6.96}, "Pt": {"Vzz_1e21_V_per_m2": -21.3, "asymmetry": 0.0, "Vzz_axis": "along c"}}}, "structure": {"cell": {"a": 3.324, "c": 7.306}, "sites": [["Hf", "2g", 0, 0, 0.2778], ["Zr", "1c", 0.5, 0.5, 0], ["Pt", "1d", 0.5, 0.5, 0.5]], "relaxed_in": "r²SCAN", "starting_structure": "a calculated one from the Alexandria database"}, "ground_state": {"method": "r²SCAN", "program": "dft", "energy_above_hull_meV_per_atom": 74, "magnetic_order": "none"}, "notes_on_the_results": {"notes": ["By Löwdin's projections in the DFT code, Pt's d orbitals hold 8.90 electrons, and dxy + dx²−y² − (dxz + dyz)/2 − dz² is +0.06, with z along the axis of Vzz. These counts move charge from anions to cations, so they compare only between sites with like neighbours, and to about 0.03 electron. A positive imbalance makes Vzz more positive, but uneven p orbitals, which aren't counted, often outweigh it.", "The gradient at Pt is what is left of large parts that cancel.", "At Hf and Zr, a coarser mesh of k-points may change the gradient by up to a quarter, or by 0.04 × 10²¹ V/m² where it is small."]}, "run_times": {"this_property": ["r²SCAN single point with electric field gradients (4 atoms, 12,500 k-points): 2.2 min on 4 vCPUs (Intel Xeon).", "r²SCAN single point with electric field gradients on a coarser k-mesh as a check (4 atoms, 5,054 k-points): 88 s on 4 vCPUs (Intel Xeon).", "r²SCAN single point (4 atoms, 2,700 k-points): 31 s on 4 vCPUs (AMD EPYC).", "Together these used 17 vCPU-minutes."]}}